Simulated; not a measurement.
{"material": "amorphous Si₅₇H₂₆N₁₇ at 2.455 g/cm³", "nominal_atomic_percent": {"H": 26.0, "N": 17.0, "Si": 57.0}, "how_its_cells_were_made": "Learned potentials (NEPs) cooled 6 melts of about 121 atoms (starting temperature 2800 to 3100 K) at 6.1 to 100 K/ps, at the stated density. Of several coolings of each, the amorphous one of lowest energy was annealed by the learned potential PET-MAD. The amorphous ones were 6 from NEP89. VASP, in r²SCAN+rVV10 without spin, then relaxed each glass's atoms at 0 K. Springs hindered gas molecules from forming while it was hot. The density is an input. So fast a quench leaves far more dangling bonds than a real film has, and the composition may really crystallise or unmix.", "cell": "Number 3 of 6. One cell's values scatter about the glass's.", "atoms_in_the_cell": {"H": 31, "N": 21, "Si": 69}, "structure": {"method": "A learned potential's quench, last relaxed in r²SCAN+rVV10 by our DFT code.", "cubic_cell_side_angstrom": 11.525, "positions_angstrom": {"H": [[11.07, 10.0, 4.62], [11.34, 4.06, 10.21], [8.58, 10.32, 5.28], [0.14, 0.72, 3.77], [10.28, 5.99, 9.79], [7.37, 7.21, 2.67], [6.51, 6.02, 0.65], [0.09, 8.86, 8.42], [0.53, 5.84, 2.86], [3.87, 10.78, 1.68], [1.97, 1.84, 4.88], [0.17, 3.09, 3.61], [0.61, 7.32, 9.83], [2.41, 2.09, 11.13], [7.83, 11.28, 9.57], [9.41, 1.52, 10.36], [11.27, 6.88, 7.56], [6.14, 4.59, 3.27], [5.24, 6.77, 2.14], [3.01, 6.89, 6.05], [4.0, 3.45, 3.61], [3.95, 8.8, 7.03], [4.25, 5.11, 5.36], [3.12, 9.54, 9.04], [6.39, 9.87, 3.83], [1.76, 3.9, 3.05], [4.36, 7.89, 0.28], [5.54, 9.34, 1.37], [10.25, 10.32, 2.44], [0.16, 5.13, 8.69], [4.17, 8.02, 9.79]], "N": [[2.34, 10.71, 4.24], [2.42, 9.83, 11.51], [1.37, 11.26, 9.14], [7.99, 7.8, 5.52], [10.21, 10.89, 9.58], [3.37, 8.57, 2.52], [1.96, 7.22, 0.49], [2.2, 1.18, 2.1], [0.58, 3.2, 0.91], [1.18, 8.01, 4.15], [11.26, 9.05, 11.51], [8.86, 9.58, 7.63], [0.46, 0.35, 0.08], [3.11, 5.96, 3.35], [4.9, 1.49, 1.0], [4.55, 0.73, 3.67], [5.21, 7.71, 4.59], [11.08, 6.07, 0.35], [0.97, 10.17, 2.28], [6.27, 9.71, 6.4], [3.77, 0.39, 10.14]], "Si": [[4.29, 7.22, 3.18], [6.01, 1.66, 3.81], [9.24, 1.58, 5.36], [5.04, 3.38, 10.0], [6.11, 2.76, 5.87], [7.0, 7.37, 9.36], [3.11, 6.34, 8.94], [8.8, 10.02, 2.58], [7.8, 1.63, 7.29], [6.66, 0.54, 9.02], [3.14, 4.31, 2.74], [8.15, 10.3, 0.42], [0.42, 7.47, 11.29], [9.56, 1.41, 1.97], [5.38, 8.88, 9.63], [8.79, 7.66, 2.63], [11.08, 2.28, 8.64], [2.01, 9.25, 3.32], [0.5, 4.62, 11.4], [11.07, 3.1, 2.27], [6.83, 4.62, 4.62], [5.43, 9.43, 4.89], [3.78, 0.27, 7.06], [9.5, 7.25, 4.78], [9.15, 4.23, 2.11], [0.84, 10.25, 0.6], [5.77, 2.83, 1.76], [8.16, 0.5, 3.6], [3.87, 0.65, 2.09], [2.7, 10.59, 9.98], [2.85, 7.81, 7.2], [1.32, 0.1, 3.16], [8.92, 3.19, 8.57], [1.49, 11.16, 7.37], [8.66, 0.94, 11.49], [9.43, 11.17, 8.03], [9.45, 6.2, 0.93], [2.62, 5.82, 11.2], [5.5, 10.37, 7.84], [5.25, 0.57, 11.05], [9.84, 9.55, 10.6], [1.47, 5.05, 8.0], [8.96, 8.37, 8.87], [3.11, 8.45, 0.78], [6.52, 6.82, 5.41], [3.88, 11.17, 4.84], [2.01, 2.93, 5.91], [11.01, 0.81, 6.76], [7.54, 5.95, 11.09], [4.18, 4.31, 0.59], [7.4, 3.77, 10.27], [1.78, 2.8, 8.21], [1.44, 1.72, 0.64], [1.49, 6.31, 3.9], [3.73, 1.7, 8.96], [0.9, 4.96, 5.74], [10.11, 6.51, 8.42], [11.36, 8.62, 5.13], [10.12, 5.16, 5.54], [4.69, 4.83, 8.22], [7.95, 9.37, 6.21], [7.8, 2.88, 0.82], [6.54, 6.03, 7.57], [4.12, 3.86, 6.18], [5.93, 9.96, 0.08], [0.86, 8.96, 7.16], [8.71, 5.09, 7.36], [11.52, 0.42, 9.91], [8.93, 3.71, 4.33]]}}, "density": {"method": "It's an input.", "g_per_cm3": 2.45}, "pressure": {"method": "The static pressure at that density, in r²SCAN+rVV10 by our DFT code.", "known_error": "It was within 1.5 GPa of VASP's in 19 films. It depends on the quench, and isn't a prediction of a deposited film's stress.", "gpa": 5.8}, "thermal_conductivity": {"method": "Calculated by the harmonic theory of Allen and Feldman, in r²SCAN+rVV10 without spin, by our plane-wave PAW DFT code. That relaxed the cell's atoms again at its volume, to 0.003 eV/Å, and found its force constants by perturbation theory, at 500 eV and the k-point (¼, ¼, ¼). They were interpolated to 4×4×4 wavevectors. The long-ranged forces of the Born charges are left out in this cell, where the filled and empty levels at that k-point, which may be a defect's, lie within 0.5 eV, and the levels there are smeared by 0.05 eV. A mode's diffusivity sums its couplings to the others by the heat flux, and we gave that sum's delta function a Gaussian's standard deviation of 1.3 meV, which is four spacings of the lower half of the modes. The modes have Bose–Einstein statistics, and the structure is frozen at every temperature. Anharmonicity, the long free paths of sound waves, any electrons' heat and a film's interfaces are left out.", "known_error": "It failed its check, and can read far too low. For 17 films of silicon nitride, silicon and carbon at room temperature, it gave a median 0.7 of the measured value, and 0.4 to 1.0 for eight in ten. It told them apart no better than one constant does. Hydrogenated silicon came out at a third of the measured value, and a bulk diamond-like carbon at under a tenth. Three carbon films read 0.8 to 1.5 at room temperature, and 0.4 to 0.9 at 100 K.", "cautions": ["Some of these results are doubtful; see the notes after them."], "at_300_k_w_per_m_k": 0.72, "along_x_y_and_z_at_300_k_w_per_m_k": [0.771, 0.701, 0.688], "by_temperature_w_per_m_k": {"100 K": 0.392, "150 K": 0.533, "200 K": 0.622, "250 K": 0.681, "300 K": 0.72, "400 K": 0.767, "500 K": 0.793, "600 K": 0.809}, "notes_on_the_results": {"cautions": ["In this cell, halving or doubling the Gaussian changes the value at 100 K by 13%."]}}, "run_times": ["r²SCAN+rVV10 relaxation, perturbation theory and Allen–Feldman sums in our DFT code (121 atoms): 748 s on 16 vCPUs (AMD EPYC)."]}